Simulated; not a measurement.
{"formula": "LiBiNiF6", "space_group": "P4_2nm", "property": "electric field gradients and quadrupole couplings", "method": {"name": "r²SCAN+U (U = 2.4 eV on Ni)", "program": "our DFT code", "known_error": "In our tests on 74 crystals, none a known magnet or with a U, 83 quadrupole couplings lay typically 10% from the measured ones, but small ones can be far off, and in four salts with nearly degenerate d orbitals Fe's Mössbauer splittings were mostly 1.6 to 3 times too large."}, "notes": ["The gradients are for atoms at rest. Vzz is the tensor's principal value of largest size. A coupling is the size of eQVzz/h, for the isotope's tabulated quadrupole moment Q (Stone, IAEA, INDC(NDS)-0833, 2021, and for Bi arXiv:2503.19488). A site's number counts its element's sites in the structure's order. The gradients are calculated with harder PAW data than usual, which can change the gradients at elements other than Bi by about a tenth.", "Spin–orbit coupling is left out, which can move the gradients at and beside Bi. In our tests it moved some heavy elements' by next to nothing, and Bi's in Bi₂Se₃ by over half.", "The gradient at Ni is less sure than the known error says. In our repeats of gradients over 0.3 × 10²¹ V/m² that passed our other checks, our DFT code's and VASP's sizes differed by over a quarter at 17 of 48 sites of Ni and 12 of 44 of Ir, against 4% of all others.", "The gradients are those of the magnetic state, whose order, uneven filling of the orbitals or slight distortion can give a site a gradient or an asymmetry that the structure's symmetry forbids. Where it makes a site's atoms differ, the largest is given. An NQR line leaves out the hyperfine field of that order, which would split it.", "The remaining notes are on the crystal's structure and ground state.", "In our tests on five chlorides and bromides, the gap in r²SCAN with a U was up to 1.5 eV too narrow. We have tested no fluoride, whose gap may be several eV too narrow.", "With spin–orbit coupling a gap in r²SCAN+U is usually too narrow, so it needn't be nearer the real one than the gap without.", "r²SCAN+U can choose the wrong magnetic order, or give one to a crystal that really has none."], "caution": "Some of these results are doubtful; see the notes after them.", "values": {"sites": {"Li": {"Vzz_1e21_V_per_m2": -0.03, "asymmetry": 0.1, "isotope": "7Li", "quadrupole_coupling_size_MHz": 0.029, "highest_NQR_line_MHz": 0.015}, "Bi": {"Vzz_1e21_V_per_m2": 9.35, "asymmetry": 0.94, "Vzz_axis": "at right angles to c", "isotope": "209Bi", "quadrupole_coupling_size_MHz": 95.4, "highest_NQR_line_MHz": 14.7}, "Ni": {"Vzz_1e21_V_per_m2": -0.72, "asymmetry": 0.61, "isotope": "61Ni", "quadrupole_coupling_size_MHz": 2.8, "highest_NQR_line_MHz": 1.49}, "F1": {"Vzz_1e21_V_per_m2": 5.72, "asymmetry": 0.77}, "F2": {"Vzz_1e21_V_per_m2": -6.88, "asymmetry": 0.41}, "F3": {"Vzz_1e21_V_per_m2": 7.04, "asymmetry": 0.93}}}, "structure": {"cell": {"a": 4.931, "c": 9.722}, "sites": [["Li", "2a", 0, 0, 0], ["Bi", "2a", 0, 0, 0.3349], ["Ni", "2a", 0, 0, 0.6697], ["F", "4c", 0.1773, 0.1773, 0.8332], ["F", "4c", 0.2025, 0.2025, 0.5199], ["F", "4c", 0.2117, 0.2117, 0.1589]], "relaxed_in": "r²SCAN+U (U = 2.4 eV on Ni)", "starting_structure": "a calculated one from the Alexandria database"}, "ground_state": {"method": "r²SCAN+U", "program": "our DFT code", "energy_above_hull_meV_per_atom": 69, "magnetic_order": "antiferromagnetic", "kind_of_order_is_decided_in_this_method": false}, "notes_on_the_results": {"notes": ["By Löwdin's projections, Bi's p orbital along the axis of Vzz holds 0.39 electrons, and the two across it 0.42 each on average. These counts move charge from anions to cations, so they compare only between sites with like neighbours, and to about 0.03 electron. In our tests an imbalance of under 0.2 electron followed the gradient poorly.", "Where the asymmetry is near 1, Vzz's sign and axis say little.", "The remaining notes are on the crystal's structure and ground state.", "The magnetic order is undecided, since the lowest states are too close to rank with confidence.", "The ground state's band edges weren't searched for again with spin–orbit coupling, so its gap with that may be too wide."]}, "run_times": {"this_property": ["Our DFT code, r²SCAN+U single point with electric field gradients (36 atoms, 96 k-points, spin-polarised, 800 eV cutoff): 3.4 min on 16 vCPUs (Intel Xeon).", "Our DFT code, r²SCAN+U single point (36 atoms, 96 k-points, spin-polarised): 1.8 min on 16 vCPUs (Intel Xeon).", "Together these used 83 vCPU-minutes."]}}